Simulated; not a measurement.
{"film": "amorphous In–Ga–Zn oxide (In:Ga:Zn = 1:4:1)", "defect": "an oxygen vacancy", "method": "Plane-wave PAW DFT in VASP 6.6.1, with the potentials In_d, Ga_d_GW, Zn, O and H, at 450 eV, in a periodic amorphous cell of about 72 metal atoms, made self-consistent at the one k-point (¼, ¼, ¼). Each run begins with a rough one in PBEsol, which in a charged cell gives a BRMIX warning, as it starts from neutral atoms. Every run is a single point at a structure that r²SCAN relaxed in our DFT code, in a cell that a learned potential had quenched. A defect's structure is a minimum from a search about one site. It needn't be the lowest there, nor its charge the stable one. The cell has one defect for about 100 O, and a uniform background cancels any charge. Its O are matched to the perfect film's by the least movement, which also names any vacant site, and a distance from the defect is from the nearest of that site and its H. r²SCAN and LAK are meta-GGAs, and HSE06 is a screened hybrid. A shift is a core electron's binding energy, as XPS sees it, less its element's mean in the perfect cell. An initial-state shift has no hole, and is that of the depth of r²SCAN's 1s level, for the metals too. A shift with the hole comes from the cost in total energy of taking an electron from one atom's O 1s, In 3d, Ga 2p or Zn 2p shell and out of the cell, while the valence electrons relax, without spin, and the atoms and the other core electrons are held. That cost less the 1s level's depth is set against its mean over eight O, or two atoms of that metal, drawn at random from the perfect cell, and the difference is added to the initial-state shift. A defect's cell is aligned with the perfect one on the levels of the half of the atoms that lie furthest from the defect. The atoms described are any hydroxyl's O, the nearest metal to any H on metal and, where electrons are trapped, the nearby metal or pair of metals whose spheres gain most s electrons in r²SCAN. Beside an H, those must also match the metals that hold the electrons in our DFT code. If that leaves no O or no metal, the most changed one is added, which is that within 4 Å whose 1s level the defect moves most, up or down. In, Ga and Zn count as bonded to O within 2.65, 2.35 and 2.5 Å, and to H within 2.45, 2.2 and 2.25, and H to O within 1.3.", "film's_making": "The film is modelled by 8 cubic, periodic and stoichiometric cells of 174 atoms, with no surface and no hydrogen of their own. A learned potential cooled each from a melt, at 10 K/ps from 1,900 to 700 K, at no pressure. r²SCAN relaxed the cells to zero pressure, though a cube keeps a shear stress of about 1 GPa, and aged them: it put a vacancy (neutral, and +2) or a proton at each O, or a hydride beside each metal atom, relaxed, undid that and relaxed again, and kept any form that was over 0.04 eV lower with no O–O or metal–metal bond. A wider search can still find lower ones. A sputtered or ALD film isn't made so, and its structure may differ.", "known_errors": "An initial-state shift can have the wrong sign beside a defect: in our first 450 or so defects, r²SCAN's hole added 0.4 to 1.0 eV at a hydroxyl, and took 0.3 to 1.0 eV from a metal with trapped electrons, 0.2 ± 0.1 from a hydride's metal and 0.1 ± 0.2 from an O beside a vacancy. Beside a charged defect that was alone, with no free carriers, the shifts would be roughly 0.2 eV higher for each positive charge and lower for each negative one, which can be 100% of them, and that isn't added. The few drawn atoms leave the zero of the shifts with a hole unsure by about 0.04 eV, or 8% of a shift of 0.5 eV. In five defects' cells, a cutoff of 600 eV or four k-points moved r²SCAN's shifts by at most 0.01 eV, or 2% of their mean size. Between gases, such shifts were within about 5% of those of PySCF with all electrons, though each metal had only two or three gases. No larger cell was tried, and no second code has repeated a film.", "lab_check": "Against hydroxyls' measured O 1s shifts in eight crystalline hydroxides and oxyhydroxides, r²SCAN's were 14% (0.16 eV) off on average, mostly too small, which passes our bar of 25%. LAK's and HSE06's were 12% off. In amorphous InGaZnO₄, ZnGa₂O₄ and ZnAl₂O₄, seven separations of O 1s from a metal's line, less the same in that metal's own oxide, were 92% (0.23 eV) off in r²SCAN, which misses that bar, though the sources themselves scatter by 0.1 to 0.3 eV. The shifts of metal–metal bonds in GaSe and InSe had the right sign and were 33% too small, but are too few for a test. No shift at a vacancy or a hydride was checked.", "series": "XPS shifts: oxygen vacancies in amorphous In–Ga–Zn oxide (In:Ga:Zn = 1:4:1)", "cell": {"name": "cell 4, site 112", "atoms_with_no_defect": "In12 Ga48 Zn12 O102", "side_Å": 12.87, "film's_density_g/cm³": 5.53}, "charge": "+2", "metals_about_the_vacant_site_in_the_perfect_film": "Ga2Zn", "atoms_within_4_Å_of_the_defect_or_described_below,_by_their_numbers_in_this_cell,_xyz_in_Å": "the vacant site: 0.00 0.00 0.00; Ga 53: 0.61 2.03 0.37; O 134: -0.51 1.85 -1.10; Zn 69: -1.71 0.40 -1.72; O 100: 0.13 1.50 2.15; O 144: 1.95 -1.13 1.59; O 153: 2.38 1.38 0.45; O 113: -2.63 -0.88 -0.60; Ga 51: 0.64 -2.35 1.54; O 91: -0.81 -1.47 2.35; Ga 36: -1.12 0.29 2.81; O 106: -0.81 -2.21 -2.18; Ga 54: 3.17 -0.34 0.47; O 126: -0.15 -3.22 0.19; O 160: -2.79 0.60 2.11; Ga 27: -3.59 -0.59 0.91; Ga 50: 0.53 -3.40 -1.67; O 85: 0.58 3.83 0.65; O 130: 2.26 -3.03 -1.10", "about_this_form": ["The film doesn't go back once this defect is undone, so its changes include a lasting rearrangement."], "atoms": [{"line": "O 1s of atom 85", "is": "the most changed O within 4 Å", "neighbours_(and_how_many_O_each_metal_has)": "Ga at 1.82 Å (4 O), In at 2.17 Å (6 O), Ga at 2.24 Å (5 O)", "from_the_defect_Å": 3.92, "in_the_perfect_film": "Ga at 1.83 Å (4 O), Ga at 1.87 Å (4 O), In at 2.21 Å (6 O)", "moved_from_there_Å": 0.92, "initial-state_shift_in_r²SCAN_eV": -0.38, "of_which_the_change_from_the_perfect_film_eV": -0.99, "shift_with_the_hole_eV": {"r²SCAN": -0.54, "LAK": -0.54, "HSE06": -0.52}}, {"line": "Ga 2p of atom 50", "is": "the most changed metal within 4 Å", "neighbours": "O at 1.86, 1.86, 1.96, 1.97 and 1.99 Å; nearest metal Zn at 2.87 Å", "from_the_defect_Å": 3.83, "in_the_perfect_film": "O at 1.85, 1.93, 1.94, 1.97 and 1.97 Å; nearest metal Zn at 2.94 Å", "moved_from_there_Å": 0.11, "initial-state_shift_in_r²SCAN_eV": -0.61, "of_which_the_change_from_the_perfect_film_eV": -0.4, "shift_with_the_hole_eV": {"r²SCAN": -0.66, "LAK": -0.67, "HSE06": -0.69}}], "other_atoms_within_4_Å": {"columns": "the atom (and its neighbours), its distance from the defect in Å, its initial-state shift in r²SCAN, and the change in that from the perfect film, in eV", "rows": ["Ga 53 (4 O) 2.15 0.50 0.10", "O 134 (Ga2Zn, was Ga2Zn2) 2.22 0.68 0.32", "Zn 69 (4 O) 2.46 0.13 -0.11", "O 100 (Ga3) 2.62 1.03 0.21", "O 144 (Ga3) 2.75 0.43 0.31", "O 153 (Ga3) 2.78 0.65 0.07", "O 113 (InGaZn) 2.84 -0.16 -0.07", "Ga 51 (4 O) 2.88 0.21 0.21", "O 91 (Ga3) 2.89 0.63 -0.04", "Ga 36 (4 O) 3.04 0.32 -0.12", "O 106 (In2Ga, was In2GaZn) 3.21 -0.49 -0.60", "Ga 54 (4 O) 3.22 0.01 0.21", "O 126 (InGa2) 3.23 -0.56 -0.28", "O 160 (Ga3) 3.55 0.81 -0.09", "Ga 27 (4 O) 3.75 0.27 -0.19", "O 130 (Ga2Zn) 3.94 -0.44 -0.14"]}, "initial-state_shifts_in_r²SCAN_of_the_cell's_101_O": {"mean_change_from_the_perfect_film_of_the_11_within_4_Å_eV": -0.12, "greatest_eV": {"here": 1.03, "at_the_same_sites_in_the_perfect_film": 0.89}, "number_over_+0.8_eV": {"here": 7, "at_the_same_sites_in_the_perfect_film": 3}}, "rough_addition_to_the_shifts_beside_the_defect_if_it_were_alone,_with_no_background_or_free_carriers,_as_a_point_charge_in_the_film's_calculated_static_permittivity_eV": 0.44, "mean_seconds_for_one_hole_on_16_vCPUs,_with_the_last_two_starting_from_r²SCAN's_orbitals": {"the start in PBEsol": 536, "r²SCAN": 599, "LAK": 604, "HSE06": 3538}, "run_times": ["r²SCAN ground state, with core levels and field gradients, in VASP, 2 runs (173 to 174 atoms): 343 to 909 s each on 16 vCPUs (AMD EPYC, Intel Xeon).", "single points with a core hole in r²SCAN, then LAK, then HSE06, in VASP, 2 runs (173 atoms): 5,185 to 5,375 s each on 16 vCPUs (AMD EPYC).", "LAK ground state, with core levels and field gradients, in VASP (173 atoms): 700 s on 16 vCPUs (Intel Xeon).", "HSE06 ground state, with core levels and field gradients, in VASP (173 atoms): 3,339 s on 16 vCPUs (AMD EPYC)."]}